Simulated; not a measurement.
{"formula": "ScTi2AlN", "space_group": "P4/mmm", "property": "orbital make-up of the electronic states", "method": {"name": "r²SCAN, with Löwdin's projections of the states", "program": "our DFT code", "known_error": "In our tests on 61 crystals, our DFT code and VASP agreed within 0.05 eV on a centre and 1 point on a share nine times in ten, but another choice of orbitals often changes a share by 10 to 60% of itself, and typically moves a centre by 0.1 eV, or by 0.3 for an early metal's d and 0.7 for a metal's p."}, "notes": ["Our DFT code projects the states on free atoms' orbitals, made orthogonal by Löwdin's method, and our own script averages over energy, so counts and shares are approximate.", "A shell's centre is the mean energy of the middle 80% of its filled states, over all its element's atoms, and its marks are the means around their 10% and 90% points. Its count includes its share of the bonds, so a formally empty shell has one too.", "What a shell has below the lowest energy that is counted, as in the 2s bands of N, O and F, is left out, so its count can be short.", "Energies are from the Fermi level, and states are counted down to −12 eV. A shell may have gaps between its marks, so its centre is a mean and needn't be a level. Weight in a distant band can pull a mark far out, and the centre too.", "Densities of states are of both spins, and are converged to about 5%, except beside narrow peaks and in dips. Those at the Fermi level are averaged over about 0.1 eV, so beside a steep edge they take in its tail.", "The rest of the states lies in shells that aren't named, such as most elements' outer s, or in no orbital, as between the atoms. Most metals' empty p shells aren't projected on, so their neighbours' counts and shares take in part of that weight.", "The d shell of Sc is wide enough to take in part of the neighbours' states, so its weight in the filled states and at the Fermi level can be too high."], "structure": {"cell": {"a": 4.135, "c": 4.347}, "sites": [["Sc", "1a", 0, 0, 0], ["Ti", "2e", 0, 0.5, 0.5], ["Al", "1c", 0.5, 0.5, 0], ["N", "1b", 0, 0, 0.5]], "relaxed_in": "r²SCAN", "starting_structure": "a calculated one from the Alexandria database"}, "values": {"filled_shells": {"Sc 3d": {"electrons_per_atom": 1.9, "centre_eV": -2.41, "lower_mark_eV": -5.7, "upper_mark_eV": -0.3}, "Ti 3d": {"electrons_per_atom": 2.8, "centre_eV": -2.03, "lower_mark_eV": -5.5, "upper_mark_eV": -0.2}, "Al 3p": {"electrons_per_atom": 2.6, "centre_eV": -2.39, "lower_mark_eV": -4.5, "upper_mark_eV": -1.6}, "N 2p": {"electrons_per_atom": 4.2, "centre_eV": -5.19, "lower_mark_eV": -6.6, "upper_mark_eV": -4.0}}, "states_at_the_fermi_level_per_eV_per_atom": 0.77, "mean_states_per_eV_per_atom_in_ranges_from_the_fermi_level": {"−1.5 to 0 eV": 0.43, "−0.3 to 0 eV": 0.65, "0 to 0.3 eV": 0.75, "0 to 1.5 eV": 0.94}, "shares_at_the_fermi_level_percent": {"Ti 3d": 71, "Sc 3d": 17, "Al 3p": 2, "N 2p": 2, "the rest": 8}, "states_at_the_fermi_level_per_eV_per_atom_of_its_element": {"Sc 3d": 0.65, "Ti 3d": 1.37, "Al 3p": 0.096, "N 2p": 0.065}}, "ground_state": {"method": "r²SCAN", "program": "our DFT code", "energy_above_hull_meV_per_atom": 72, "magnetic_order": "none"}, "notes_on_the_results": {"notes": ["Within 1.5 eV of the Fermi level the density of states, per eV and atom and averaged over about 0.1 eV, is highest (1.18) at +0.75 eV. Within 1.5 eV of the Fermi level it is lowest (0.21) at −1.30 eV."]}, "run_times": {"this_property": ["Our DFT code, r²SCAN single point with density of states (5 atoms, 648 k-points, 3,840-point k-mesh for the density of states): 20 s on 4 vCPUs (AMD EPYC)."]}}